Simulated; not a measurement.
{"series": "Nb adatoms at a close-packed step of metals' fcc (100) faces", "what_changes": "the substrate's metal", "about": "These values are gathered from the members' own records, and the series may have further members that aren't given here. A pair of members is compared in the methods that have both. The methods disagree on it if two put it in opposite orders, each by more than any stated margin, and it's otherwise too close to tell if one is within that margin. Signs are counted likewise. A percentage is null where the mean size is within the margin. Agreement between methods doesn't show that they're right.", "quantities": [{"quantity": "adsorption energy at the step's foot, in eV", "methods_and_checks": ["Plane-wave PAW in the DFT code. Sites and paths were searched on a learned potential that was corrected to each member's first method, and were converged in every semilocal one, while any hybrid's values are single points. The steps lie only four to six rows apart, and wider terraces weren't tried. That, the slab's thinness and its k-mesh can each move a small value by a large part of itself. An adsorption energy is from the clean slab and the free atom, and is negative where the atom binds. Against 26 measured adsorption energies of metal atoms, nearly all on metals, r²SCAN+rVV10's median error is 26% (0.53 eV; always guessing the measured median gives 15%), and it binds too strongly in 21. That misses our mark of 10%."], "members": [{"member": "Al(100)", "note": "Its own record lists a doubt, and the adatom is only metastable on the surface.", "r²SCAN+rVV10": -4.932, "PBEsol": -5.744, "RPBE": -4.689}, {"member": "fcc Co(100)", "note": "Its own record lists a doubt, and the adatom is only metastable on the surface.", "RPBE": -5.845, "r²SCAN+rVV10": -5.825}, {"member": "Ni(100)", "note": "Its own record lists a doubt, and the adatom is only metastable on the surface.", "RPBE": -6.216, "r²SCAN+rVV10": -6.434}, {"member": "Cu(100)", "note": "Its own record lists a doubt, and the adatom is only metastable on the surface.", "r²SCAN+rVV10": -4.5, "PBEsol": -5.241, "RPBE": -3.916}, {"member": "Rh(100)", "note": "Its own record lists a doubt.", "PBEsol": -8.908, "r²SCAN+rVV10": -8.106, "RPBE": -7.451}, {"member": "Pd(100)", "note": "Its own record lists a doubt, and the adatom is only metastable on the surface.", "PBEsol": -8.576, "r²SCAN+rVV10": -7.539, "RPBE": -7.026}, {"member": "Ag(100)", "note": "Its own record lists a doubt, and the adatom is only metastable on the surface.", "r²SCAN+rVV10": -3.426, "PBEsol": -4.101, "RPBE": -2.868}, {"member": "Ir(100)", "r²SCAN+rVV10": -8.676, "PBEsol": -9.355, "RPBE": -7.928}, {"member": "Pt(100)", "note": "Its own record lists a doubt, and the adatom is only metastable on the surface.", "r²SCAN+rVV10": -8.601, "PBEsol": -9.282, "RPBE": -7.864}, {"member": "Au(100)", "note": "Its own record lists a doubt, and the adatom is only metastable on the surface.", "r²SCAN+rVV10": -4.826, "PBEsol": -5.594, "RPBE": -4.253}], "agreement": {"margin": 0.02, "all methods": {"on_each_member's_sign": {"agree": 10, "disagree": 0}, "on_each_pair's_order": {"agree": 45, "disagree": 0}}, "RPBE against r²SCAN+rVV10": {"on_each_member's_sign": {"agree": 10, "disagree": 0}, "on_each_pair's_order": {"agree": 45, "disagree": 0}, "mean_difference": 0.481, "mean_absolute_difference_as_percent_of_the_mean_size": 7.7, "mean_absolute_difference_in_changes_between_members_as_percent_of_their_mean_size": 12.7}, "PBEsol against r²SCAN+rVV10": {"on_each_member's_sign": {"agree": 8, "disagree": 0}, "on_each_pair's_order": {"agree": 28, "disagree": 0}, "mean_difference": -0.774, "mean_absolute_difference_as_percent_of_the_mean_size": 12.2, "mean_absolute_difference_in_changes_between_members_as_percent_of_their_mean_size": 5.1}}}, {"quantity": "barrier for hopping along the step's foot, in eV", "methods_and_checks": ["Plane-wave PAW in the DFT code. Sites and paths were searched on a learned potential that was corrected to each member's first method, and were converged in every semilocal one, while any hybrid's values are single points. The steps lie only four to six rows apart, and wider terraces weren't tried. That, the slab's thinness and its k-mesh can each move a small value by a large part of itself. A barrier for hopping is the highest saddle on the lowest route that was found from the adatom's lowest site to a copy of it, less that site's energy. Against 5 measured barriers along steps, r²SCAN+rVV10's median error is 35% (0.27 eV), and against 10 measured Ehrlich–Schwoebel barriers it is 0.15 eV (120% of their mean size), with 0.68 eV the worst. PBEsol's are 39% and 136%, and RPBE's 30% and 98%. Always guessing the median measured value would err by 18% and 0.05 eV (44%), so both miss our marks. It was noticed afterwards that one measured descent probably counts from a trap at the step's brink. Counted so, r²SCAN+rVV10's median error falls to 0.10 eV (85%), which still misses. Real steps have kinks, at which descent can be easier."], "members": [{"member": "fcc Co(100)", "note": "Its own record lists a doubt, and the adatom is only metastable on the surface.", "RPBE": 0.24, "r²SCAN+rVV10": 0.222}, {"member": "Ni(100)", "note": "Its own record lists a doubt, and the adatom is only metastable on the surface.", "RPBE": 0.45, "r²SCAN+rVV10": 0.449}, {"member": "Cu(100)", "note": "Its own record lists a doubt, and the adatom is only metastable on the surface.", "r²SCAN+rVV10": 0.306, "PBEsol": 0.364, "RPBE": 0.303}, {"member": "Rh(100)", "note": "Its own record lists a doubt.", "PBEsol": 0.84, "r²SCAN+rVV10": 0.846, "RPBE": 0.785}, {"member": "Ag(100)", "note": "Its own record lists a doubt, and the adatom is only metastable on the surface.", "r²SCAN+rVV10": 0.341, "PBEsol": 0.431, "RPBE": 0.337}, {"member": "Ir(100)", "r²SCAN+rVV10": 0.971, "PBEsol": 0.967, "RPBE": 0.918}, {"member": "Pt(100)", "note": "Its own record lists a doubt, and the adatom is only metastable on the surface.", "r²SCAN+rVV10": 1.047, "PBEsol": 1.059, "RPBE": 0.962}, {"member": "Au(100)", "note": "Its own record lists a doubt, and the adatom is only metastable on the surface.", "r²SCAN+rVV10": 0.48, "PBEsol": 0.501}], "agreement": {"margin": 0.02, "RPBE against r²SCAN+rVV10": {"on_each_member's_sign": {"agree": 7, "disagree": 0}, "on_each_pair's_order": {"agree": 21, "disagree": 0}, "mean_difference": -0.0267, "mean_absolute_difference_as_percent_of_the_mean_size": 5.4, "mean_absolute_difference_in_changes_between_members_as_percent_of_their_mean_size": 11.2}, "PBEsol against r²SCAN+rVV10": {"on_each_member's_sign": {"agree": 6, "disagree": 0}, "on_each_pair's_order": {"agree": 15, "disagree": 0}, "mean_difference": 0.0285, "mean_absolute_difference_as_percent_of_the_mean_size": 4.8, "mean_absolute_difference_in_changes_between_members_as_percent_of_their_mean_size": 11.3}}}, {"quantity": "Ehrlich–Schwoebel barrier, by a hop, in eV", "methods_and_checks": ["Plane-wave PAW in the DFT code. Sites and paths were searched on a learned potential that was corrected to each member's first method, and were converged in every semilocal one, while any hybrid's values are single points. The steps lie only four to six rows apart, and wider terraces weren't tried. That, the slab's thinness and its k-mesh can each move a small value by a large part of itself. An Ehrlich–Schwoebel barrier is the descent's saddle less that of the terrace's hop. Against 5 measured barriers along steps, r²SCAN+rVV10's median error is 35% (0.27 eV), and against 10 measured Ehrlich–Schwoebel barriers it is 0.15 eV (120% of their mean size), with 0.68 eV the worst. PBEsol's are 39% and 136%, and RPBE's 30% and 98%. Always guessing the median measured value would err by 18% and 0.05 eV (44%), so both miss our marks. It was noticed afterwards that one measured descent probably counts from a trap at the step's brink. Counted so, r²SCAN+rVV10's median error falls to 0.10 eV (85%), which still misses. Real steps have kinks, at which descent can be easier."], "members": [{"member": "fcc Co(100)", "note": "Its own record lists a doubt, and the adatom is only metastable on the surface.", "RPBE": 0.715, "r²SCAN+rVV10": 0.45}, {"member": "Ni(100)", "note": "Its own record lists a doubt, and the adatom is only metastable on the surface.", "RPBE": 0.93, "r²SCAN+rVV10": 1.135}, {"member": "Cu(100)", "note": "Its own record lists a doubt, and the adatom is only metastable on the surface.", "r²SCAN+rVV10": 0.715, "PBEsol": 0.844, "RPBE": 0.634}, {"member": "Rh(100)", "note": "Its own record lists a doubt.", "PBEsol": 1.004, "r²SCAN+rVV10": 1.05, "RPBE": 0.886}, {"member": "Ag(100)", "note": "Its own record lists a doubt, and the adatom is only metastable on the surface.", "r²SCAN+rVV10": 0.465, "PBEsol": 0.544, "RPBE": 0.385}, {"member": "Ir(100)", "r²SCAN+rVV10": 1.003, "PBEsol": 0.943, "RPBE": 0.83}, {"member": "Pt(100)", "note": "Its own record lists a doubt, and the adatom is only metastable on the surface.", "r²SCAN+rVV10": 0.549, "PBEsol": 0.604, "RPBE": 0.507}], "agreement": {"margin": 0.02, "r²SCAN+rVV10 against RPBE": {"on_each_member's_sign": {"agree": 7, "disagree": 0}, "on_each_pair's_order": {"agree": 18, "disagree": 2, "too_close_to_tell": 1}, "mean_difference": 0.0686, "mean_absolute_difference_as_percent_of_the_mean_size": 20.7, "mean_absolute_difference_in_changes_between_members_as_percent_of_their_mean_size": 67.8}, "PBEsol against RPBE": {"on_each_member's_sign": {"agree": 5, "disagree": 0}, "on_each_pair's_order": {"agree": 10, "disagree": 0}, "mean_difference": 0.139, "mean_absolute_difference_as_percent_of_the_mean_size": 21.5, "mean_absolute_difference_in_changes_between_members_as_percent_of_their_mean_size": 20.5}}}, {"quantity": "Ehrlich–Schwoebel barrier, by exchange, in eV", "methods_and_checks": ["Plane-wave PAW in the DFT code. Sites and paths were searched on a learned potential that was corrected to each member's first method, and were converged in every semilocal one, while any hybrid's values are single points. The steps lie only four to six rows apart, and wider terraces weren't tried. That, the slab's thinness and its k-mesh can each move a small value by a large part of itself. An Ehrlich–Schwoebel barrier is the descent's saddle less that of the terrace's hop. Against 5 measured barriers along steps, r²SCAN+rVV10's median error is 35% (0.27 eV), and against 10 measured Ehrlich–Schwoebel barriers it is 0.15 eV (120% of their mean size), with 0.68 eV the worst. PBEsol's are 39% and 136%, and RPBE's 30% and 98%. Always guessing the median measured value would err by 18% and 0.05 eV (44%), so both miss our marks. It was noticed afterwards that one measured descent probably counts from a trap at the step's brink. Counted so, r²SCAN+rVV10's median error falls to 0.10 eV (85%), which still misses. Real steps have kinks, at which descent can be easier."], "members": [{"member": "fcc Co(100)", "note": "Its own record lists a doubt, and the adatom is only metastable on the surface.", "RPBE": 0.088, "r²SCAN+rVV10": 0.044}, {"member": "Ni(100)", "note": "Its own record lists a doubt, and the adatom is only metastable on the surface.", "RPBE": -0.349, "r²SCAN+rVV10": 0.008}, {"member": "Cu(100)", "note": "Its own record lists a doubt, and the adatom is only metastable on the surface.", "r²SCAN+rVV10": -0.041, "PBEsol": -0.223, "RPBE": -0.17}, {"member": "Rh(100)", "note": "Its own record lists a doubt.", "PBEsol": -0.062, "r²SCAN+rVV10": -0.083, "RPBE": -0.16}, {"member": "Ag(100)", "note": "Its own record lists a doubt, and the adatom is only metastable on the surface.", "r²SCAN+rVV10": -0.196, "PBEsol": -0.328, "RPBE": -0.313}, {"member": "Ir(100)", "r²SCAN+rVV10": 0.277, "PBEsol": 0.284, "RPBE": 0.186}, {"member": "Pt(100)", "note": "Its own record lists a doubt, and the adatom is only metastable on the surface.", "r²SCAN+rVV10": -1.31, "PBEsol": -1.258, "RPBE": -1.31}], "agreement": {"margin": 0.02, "r²SCAN+rVV10 against RPBE": {"on_each_member's_sign": {"agree": 6, "disagree": 0, "too_close_to_tell": 1}, "on_each_pair's_order": {"agree": 17, "disagree": 3, "too_close_to_tell": 1}, "mean_difference": 0.104, "mean_absolute_difference_as_percent_of_the_mean_size": 31.6, "mean_absolute_difference_in_changes_between_members_as_percent_of_their_mean_size": 27.2}, "PBEsol against RPBE": {"on_each_member's_sign": {"agree": 5, "disagree": 0}, "on_each_pair's_order": {"agree": 9, "disagree": 0, "too_close_to_tell": 1}, "mean_difference": 0.036, "mean_absolute_difference_as_percent_of_the_mean_size": 14.8, "mean_absolute_difference_in_changes_between_members_as_percent_of_their_mean_size": 13.2}}}, {"quantity": "energy at the step's foot, from the terrace, in eV", "methods_and_checks": ["Plane-wave PAW in the DFT code. Sites and paths were searched on a learned potential that was corrected to each member's first method, and were converged in every semilocal one, while any hybrid's values are single points. The steps lie only four to six rows apart, and wider terraces weren't tried. That, the slab's thinness and its k-mesh can each move a small value by a large part of itself. It is negative where the step's foot binds the adatom more strongly than the terrace does. It wasn't checked against measurements."], "members": [{"member": "fcc Co(100)", "note": "Its own record lists a doubt, and the adatom is only metastable on the surface.", "RPBE": -0.44, "r²SCAN+rVV10": -0.828}, {"member": "Ni(100)", "note": "Its own record lists a doubt, and the adatom is only metastable on the surface.", "RPBE": -0.539, "r²SCAN+rVV10": -0.478}, {"member": "Cu(100)", "note": "Its own record lists a doubt, and the adatom is only metastable on the surface.", "r²SCAN+rVV10": -0.772, "PBEsol": -0.828, "RPBE": -0.654}, {"member": "Rh(100)", "note": "Its own record lists a doubt.", "PBEsol": -0.442, "r²SCAN+rVV10": -0.409, "RPBE": -0.341}, {"member": "Pd(100)", "note": "Its own record lists a doubt, and the adatom is only metastable on the surface.", "PBEsol": -0.611, "r²SCAN+rVV10": -0.583, "RPBE": -0.472}, {"member": "Ag(100)", "note": "Its own record lists a doubt, and the adatom is only metastable on the surface.", "r²SCAN+rVV10": -0.546, "PBEsol": -0.602, "RPBE": -0.429}, {"member": "Ir(100)", "r²SCAN+rVV10": -0.352, "PBEsol": -0.379, "RPBE": -0.269}, {"member": "Pt(100)", "note": "Its own record lists a doubt, and the adatom is only metastable on the surface.", "r²SCAN+rVV10": -0.426, "PBEsol": -0.428, "RPBE": -0.356}], "agreement": {"margin": 0.02, "r²SCAN+rVV10 against RPBE": {"on_each_member's_sign": {"agree": 8, "disagree": 0}, "on_each_pair's_order": {"agree": 21, "disagree": 5, "too_close_to_tell": 2}, "mean_difference": -0.112, "mean_absolute_difference_as_percent_of_the_mean_size": 29.0, "mean_absolute_difference_in_changes_between_members_as_percent_of_their_mean_size": 88.1}, "PBEsol against RPBE": {"on_each_member's_sign": {"agree": 6, "disagree": 0}, "on_each_pair's_order": {"agree": 13, "disagree": 0, "too_close_to_tell": 2}, "mean_difference": -0.128, "mean_absolute_difference_as_percent_of_the_mean_size": 30.5, "mean_absolute_difference_in_changes_between_members_as_percent_of_their_mean_size": 31.6}}}]}